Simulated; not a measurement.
{"formula": "Ba5PtSb2", "space_group": "Pnma", "property": "relaxed structure and formation energy", "method": {"name": "r²SCAN+rVV10", "program": "our DFT code"}, "notes": ["A learned potential took the relaxation's first steps, and DFT finished it. No distortion of lower symmetry was looked for, except any that an order of spins or orbitals brings, so the crystal may be unstable against one.", "The values with spin–orbit coupling rest on a further run, with no atom moved and the spins started along c. All the others leave it out. In our tests on six compounds, our DFT code and VASP differed by 0.01 eV per atom on average in the coupling's effect on the formation energy.", "The hull is built from a list of measured and predicted phases of these elements, in the same method. Most of those were relaxed by a learned potential and then loosely by DFT, which in a few left the potential's cell as it was.", "In our tests the cohesive energies of 22 transition metals missed by 0.4 eV per atom on average, and a compound carries its elements' errors in proportion.", "The states at the Fermi level are averaged over about 0.1 eV.", "A label such as Ba1 counts that element's sites, in the structure's order.", "The formation energy is relative to bcc Ba, fcc Pt and rhombohedral Sb.", "Our list of phases has no other structure of this formula, so none was compared."], "caution": "Some of these results are doubtful; see the notes after them.", "structure": {"cell": {"a": 13.669, "b": 10.268, "c": 8.851}, "sites": [["Ba", "4c", 0.0013, 0.25, 0.04], ["Ba", "4c", 0.199, 0.25, 0.6277], ["Ba", "4c", 0.2924, 0.25, 0.1471], ["Ba", "8d", 0.0751, 0.5233, 0.3102], ["Pt", "4c", 0.0113, 0.25, 0.4373], ["Sb", "8d", 0.1684, 0.0058, 0.9207]], "relaxed_in": "r²SCAN+rVV10", "before_relaxation": {"source": "a guess, made by putting other elements into another crystal's structure, and relaxing or resizing it with learned potentials", "space_group": "Pnma", "cell": {"a": 13.814, "b": 10.186, "c": 8.904}, "sites": [["Ba", "4c", 0.0025, 0.25, 0.0412], ["Ba", "4c", 0.1942, 0.25, 0.6352], ["Ba", "4c", 0.298, 0.25, 0.1513], ["Ba", "8d", 0.0756, 0.5187, 0.3133], ["Pt", "4c", 0.0077, 0.25, 0.4522], ["Sb", "8d", 0.1692, 0.0041, 0.9314]]}}, "values": {"formation_energy_eV_per_atom": -1.084, "energy_above_hull_meV_per_atom": 0, "cohesive_energy_eV_per_atom": 3.94, "band_gap_eV": 0.0, "states_at_fermi_level_per_eV_per_atom": 0.5, "unenhanced_sommerfeld_coefficient_mJ_per_K2_per_mol_of_atoms": 1.19, "density_g_per_cm3": 6.02, "volume_Å3_per_atom": 38.82, "magnetic_order": "ferromagnetic", "kind_of_order_is_decided_in_this_method": false, "net_moment_μB_per_formula_unit": 0.26, "formation_energy_with_spin_orbit_eV_per_atom": -1.072, "band_gap_with_spin_orbit_eV": 0.0, "states_at_fermi_level_with_spin_orbit_per_eV_per_atom": 0.43, "dimensions_of_bonding": 3, "is_polar": false, "nearest_neighbours_Å": {"Ba–Pt": 3.07, "Ba–Sb": 3.52}, "neighbours": {"Ba1": "1 Pt at 3.52 Å, 4 Sb (2 at 3.52 and 2 at 3.55 Å) and 7 Ba at 3.82 to 4.39 Å", "Ba2": "1 Pt at 3.07 Å, 4 Sb (2 at 3.63 and 2 at 3.68 Å) and 9 Ba at 4.19 to 4.54 Å", "Ba3": "1 Pt at 3.08 Å, 4 Sb (2 at 3.61 and 2 at 3.63 Å) and 4 Ba (1 at 3.98, 1 at 4.09 and 2 at 4.19 Å)", "Ba4": "2 Pt at 3.15 and 3.44 Å, 3 Sb (1 at 3.64, 1 at 3.69 and 1 at 3.91 Å) and 3 Ba (1 at 3.82, 1 at 3.97 and 1 at 4.01 Å)", "Pt": "7 Ba at 3.07 to 3.52 Å", "Sb": "9 Ba at 3.52 to 3.91 Å"}, "lowest_mixture_of_other_formulas": [{"formula": "Ba5Sb3", "space_group": "P6_3/mcm", "share_of_atoms": 0.667, "formation_energy_eV_per_atom": -1.262, "structure_is_from": "the Materials Project"}, {"formula": "Ba3Pt2", "space_group": "R-3", "share_of_atoms": 0.208, "formation_energy_eV_per_atom": -0.743, "structure_is_by_analogy": true}, {"formula": "Ba2Pt", "space_group": "R-3m", "share_of_atoms": 0.125, "formation_energy_eV_per_atom": -0.668, "structure_is_from": "Alexandria"}], "energy_above_that_mixture_meV_per_atom": -4}, "notes_on_the_results": {"notes": ["The relaxed crystal is itself among the listed phases, one built by analogy with a form of Ba₅Sb₂As.", "The magnetic order is undecided, since the lowest states are too close to rank with confidence. DFT often gives a metal weak moments that the real one lacks, so this one's may not be real."], "on_the_method": {"known_error": "On compounds with a large volume per atom in our tests, it missed measured formation enthalpies by 0.06 eV per atom and volumes by 1.7% on average. Its competing phases and elements may have used any of our builds. Put on one zero, their energies agreed within 0.13 meV per atom in nine of ten, but about one magnetic run in fifty ended in another state."}}, "run_times": {"relaxation_and_ground_state": ["The learned potential PET-MAD, first guess at the structure, which DFT may not use (32 atoms): 14 s on 4 vCPUs (AMD EPYC).", "Our DFT code, r²SCAN+rVV10 single point, 12 runs: from 20 s (32 atoms, 36 k-points, light settings) to 8.0 min (64 atoms, 18 k-points, spin-polarised, light settings) on 16 vCPUs (Intel Xeon), summing to 22 min.", "Our DFT code, r²SCAN+rVV10 relaxation, 3 runs (32 atoms): from 61 s (72 k-points, 2 steps) to 5.5 min (72 k-points, spin-polarised, 4 steps) on 16 vCPUs (Intel Xeon), summing to 8.2 min.", "Our DFT code, r²SCAN+rVV10 single point with band energies (32 atoms, 72 k-points, bands at 72 k-points, spin-polarised): 7.1 min on 16 vCPUs (Intel Xeon).", "Our DFT code, r²SCAN+rVV10 single point with density of states (32 atoms, 24 k-points, 192-point k-mesh for the density of states, spin-polarised): 3.5 min on 16 vCPUs (Intel Xeon).", "Our DFT code, r²SCAN+rVV10+SOC single point with density of states (32 atoms, 24 k-points, 192-point k-mesh for the density of states): 4.4 min on 16 vCPUs (AMD EPYC).", "Together these used 12 vCPU-hours."]}}